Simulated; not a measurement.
{"formula": "BaCd2As2", "space_group": "P-3m1", "property": "dielectric response", "method": {"name": "r²SCAN perturbation theory for the field, and r²SCAN+rVV10 finite displacements for the vibrations, at 0 K", "program": "dft", "known_error": "In our tests against measurements, in r²SCAN, electronic permittivities of main-group and closed-shell compounds were typically 4% too high (65 crystals), and static ones from 20 to 40 were 16% off (20, mostly measured at room temperature)."}, "notes": ["In our tests on crystals that have gaps under 1.5 eV and no Pb or Bi, the electronic permittivity was up to 40% off.", "The indices and the reflectance, at normal incidence, hold well below the gap and above the vibrations, and the polarisability is by Clausius and Mossotti's relation. A single permittivity is a mean over directions, and the single index and the reflectance follow from the mean electronic permittivity. The principal indices are listed lowest first, and the birefringence is their spread.", "Tensors have x along a and y in the plane of a and b, and a Born tensor is that of the atom at its site's listed position, with a row for each direction of the field.", "The listed frequencies are harmonic, at Γ and transverse, with each degenerate set given once. Stability away from Γ wasn't calculated."], "caution": "Some of these results are doubtful; see the notes after them.", "structure": {"cell": {"a": 4.521, "c": 7.688}, "sites": [["Ba", "1a", 0, 0, 0], ["Cd", "2d", "1/3", "2/3", 0.3708], ["As", "2d", "1/3", "2/3", 0.7367]], "relaxed_in": "r²SCAN+rVV10", "starting_structure": "a calculated one from the Materials Project"}, "values": {"static_permittivity": 20.2, "electronic_permittivity": 11.7, "ionic_permittivity": 8.5, "refractive_index": 3.42, "principal_refractive_indices": [3.259, 3.504, 3.504], "birefringence": 0.245, "reflectance_below_the_gap": 0.3, "electronic_polarisability_Å3_per_formula_unit": 25.4, "static_permittivity_tensor": [[19.1, 0, 0], [0, 19.1, 0], [0, 0, 22.5]], "electronic_permittivity_tensor": [[12.3, 0, 0], [0, 12.3, 0], [0, 0, 10.6]], "born_charges_e": [{"site": "Ba", "mean": 2.82, "tensor": [[2.35, 0, 0], [0, 2.35, 0], [0, 0, 3.77]]}, {"site": "Cd", "mean": 2.07, "tensor": [[2.27, 0, 0], [0, 2.27, 0], [0, 0, 1.68]]}, {"site": "As", "mean": -3.48, "tensor": [[-3.44, 0, 0], [0, -3.44, 0], [0, 0, -3.56]]}], "infrared_active_frequencies_cm-1": [82, 113, 142, 156], "permittivity_that_each_adds": [0.16, 2.79, 1.16, 4.39], "other_optical_frequencies_cm-1": [58, 97, 165, 166], "highest_polar_longitudinal_frequency_cm-1": 194}, "ground_state": {"method": "r²SCAN+rVV10", "program": "dft", "energy_above_hull_meV_per_atom": 0, "magnetic_order": "none"}, "notes_on_the_results": {"notes": ["The least direct gap is only 0.74 eV in r²SCAN+rVV10, whose gaps are usually too narrow, so the electronic permittivity and the figures that grow with it may be too large. In our tests r²SCAN's ε∞ was 7% above measurement in GaAs, but 29% in Cu₂O, whose band edge has d states.", "Of the 8.50 that the ions add to the mean permittivity, 4.39 comes from the vibration at 156 cm⁻¹ (kinetic energy 69% As and 26% Cd), 2.79 from that at 113 cm⁻¹ (66% Ba and 31% As) and 1.16 from that at 142 cm⁻¹ (53% Cd and 40% As). The lowest vibration that adds 0.1 or more is at 82 cm⁻¹ (68% Ba and 30% Cd), and adds 0.16. The polar vibrations' mean frequency, weighted by what each adds and taken over inverse squares, is 133 cm⁻¹.", "The lowest optical vibration's kinetic energy is 67% Cd and 33% As, and the highest one's 97% As.", "The structure's symmetry forbids piezoelectricity.", "The remaining notes are on the crystal's structure and ground state.", "Learned potentials relaxed some other structures of this formula and put them higher, and DFT didn't calculate them, so one may still be lower.", "At its size, the gap in r²SCAN+rVV10 is typically 20 to 40% too narrow, by our tests, and can be under half the real one."]}, "run_times": {"this_property": ["r²SCAN+rVV10 finite-difference Γ-point phonons with their ground state (5 atoms, 320 k-points): 3.5 min on 4 vCPUs (AMD EPYC 7R43).", "r²SCAN DFPT permittivity and Born charges with their ground state (5 atoms, 320 k-points, 845-point k-mesh for the density and further k-points of its own for the field's response): 3.6 min on 4 vCPUs (Intel Xeon Platinum 8259CL).", "Together these used 28 vCPU-minutes."]}}